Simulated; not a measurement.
{"material": "amorphous C₇₄H₂₆ at 1.792 g/cm³", "nominal_atomic_percent": {"C": 74.0, "H": 26.0}, "how_its_cells_were_made": "Learned potentials (NEPs) cooled 6 melts of about 123 atoms (starting temperature 4000 K) at 140 to 560 K/ps, at the stated density. Of several coolings of each, the amorphous one of lowest energy was annealed by the learned potential PET-MAD. The amorphous ones were 6 from NEP89. VASP, in r²SCAN+rVV10 without spin, then relaxed each glass's atoms at 0 K. Springs hindered gas molecules from forming while it was hot. The density is an input. So fast a quench leaves far more dangling bonds than a real film has, and the composition may really crystallise or unmix.", "cell": "Number 2 of 6. One cell's values scatter about the glass's.", "atoms_in_the_cell": {"C": 91, "H": 32}, "structure": {"method": "A learned potential's quench, last relaxed in r²SCAN+rVV10 by our DFT code.", "cubic_cell_side_angstrom": 10.14, "positions_angstrom": {"C": [[4.7, 1.76, 8.34], [2.72, 7.83, 0.66], [0.27, 9.83, 4.3], [3.29, 10.04, 0.03], [5.52, 3.77, 4.51], [8.6, 6.84, 10.09], [5.75, 4.31, 8.16], [1.64, 1.6, 9.61], [5.99, 9.58, 1.9], [4.82, 2.52, 4.54], [9.15, 1.39, 5.62], [1.97, 0.26, 9.99], [4.86, 5.21, 0.96], [10.11, 7.78, 3.23], [8.77, 8.5, 5.33], [0.72, 2.75, 3.42], [7.45, 9.4, 8.82], [4.21, 5.25, 9.71], [6.63, 8.82, 6.52], [1.52, 3.58, 8.57], [1.34, 7.98, 3.39], [1.49, 9.26, 4.09], [2.53, 1.23, 3.83], [0.99, 9.37, 9.94], [3.45, 6.65, 4.01], [6.04, 9.62, 0.56], [8.03, 1.25, 10.04], [5.95, 4.34, 1.09], [4.62, 4.1, 8.86], [4.2, 6.0, 1.93], [4.4, 5.89, 3.33], [1.73, 4.6, 7.72], [6.62, 7.16, 3.68], [2.43, 6.82, 6.34], [0.1, 0.95, 4.93], [0.66, 5.2, 6.97], [9.78, 9.74, 9.5], [8.87, 7.54, 1.18], [6.72, 3.45, 0.6], [7.8, 9.47, 5.93], [5.38, 1.47, 5.38], [6.56, 3.9, 5.44], [8.52, 5.3, 6.09], [2.65, 10.06, 4.45], [3.7, 8.75, 0.24], [6.9, 2.96, 6.36], [3.55, 2.34, 3.81], [9.67, 3.32, 3.24], [1.16, 6.17, 6.1], [1.21, 1.88, 4.5], [7.08, 0.11, 9.88], [0.24, 1.94, 9.47], [4.61, 7.6, 6.16], [4.06, 1.01, 7.42], [3.05, 6.89, 1.75], [3.98, 2.74, 9.19], [5.71, 9.39, 3.18], [3.09, 3.31, 2.98], [9.86, 4.48, 2.42], [8.74, 7.47, 8.9], [6.43, 8.8, 7.93], [7.58, 2.7, 10.0], [9.36, 8.89, 3.95], [0.16, 3.15, 8.8], [9.36, 0.97, 9.71], [9.06, 5.53, 2.56], [5.73, 8.24, 5.61], [9.17, 3.66, 8.11], [1.73, 3.2, 2.38], [7.9, 3.23, 8.6], [6.85, 3.42, 7.71], [2.85, 7.36, 7.69], [5.45, 5.13, 3.98], [3.46, 6.98, 5.44], [7.89, 0.69, 5.94], [7.28, 5.11, 5.44], [5.22, 8.35, 8.46], [1.4, 8.12, 0.29], [6.06, 8.29, 4.13], [9.35, 6.93, 2.29], [9.4, 4.66, 7.03], [5.13, 8.49, 10.02], [6.71, 1.59, 6.0], [2.45, 2.64, 9.15], [1.07, 4.44, 1.77], [6.54, 5.88, 4.41], [4.3, 7.76, 7.55], [8.81, 8.94, 8.89], [3.37, 9.93, 5.57], [4.38, 0.65, 6.08], [2.53, 7.18, 3.03]], "H": [[4.06, 0.64, 10.08], [6.85, 7.09, 2.62], [2.74, 4.87, 7.45], [5.03, 10.14, 3.6], [2.26, 8.27, 7.91], [3.66, 4.18, 2.77], [1.57, 2.49, 5.34], [3.01, 0.84, 7.63], [1.63, 5.34, 1.97], [6.08, 5.35, 8.15], [5.78, 1.78, 8.4], [8.23, 7.57, 5.23], [0.65, 6.41, 5.18], [8.97, 8.61, 1.12], [4.48, 6.17, 9.2], [3.13, 5.26, 9.9], [9.6, 8.33, 6.03], [5.5, 7.55, 0.3], [8.1, 5.34, 3.01], [8.77, 3.14, 3.81], [8.56, 9.31, 3.33], [3.0, 9.22, 6.29], [2.26, 1.04, 2.79], [0.69, 7.34, 0.44], [0.96, 4.36, 0.68], [8.47, 5.76, 10.13], [4.28, 2.61, 0.11], [9.18, 2.43, 5.93], [1.76, 2.41, 1.62], [8.6, 6.92, 7.97], [2.6, 6.7, 8.51], [9.03, 6.17, 5.7]]}}, "density": {"method": "It's an input.", "g_per_cm3": 1.79}, "pressure": {"method": "The static pressure at that density, in r²SCAN+rVV10 by our DFT code.", "known_error": "It was within 1.5 GPa of VASP's in 19 films. It depends on the quench, and isn't a prediction of a deposited film's stress.", "gpa": 0.8}, "thermal_conductivity": {"method": "Calculated by the harmonic theory of Allen and Feldman, in r²SCAN+rVV10 without spin, by our plane-wave PAW DFT code. That relaxed the cell's atoms again at its volume, to 0.003 eV/Å, and found its force constants by perturbation theory, at 500 eV and the k-point (¼, ¼, ¼). They were interpolated to 4×4×4 wavevectors. The long-ranged forces of the Born charges are left out in this cell, where the filled and empty levels at that k-point, which may be a defect's, lie within 0.5 eV, and the levels there are smeared by 0.05 eV. A mode's diffusivity sums its couplings to the others by the heat flux, and we gave that sum's delta function a Gaussian's standard deviation of 2.5 meV, which is four spacings of the lower half of the modes. The modes have Bose–Einstein statistics, and the structure is frozen at every temperature. Anharmonicity, the long free paths of sound waves, any electrons' heat and a film's interfaces are left out.", "known_error": "It failed its check, and can read far too low. For 17 films of silicon nitride, silicon and carbon at room temperature, it gave a median 0.7 of the measured value, and 0.4 to 1.0 for eight in ten. It told them apart no better than one constant does. Hydrogenated silicon came out at a third of the measured value, and a bulk diamond-like carbon at under a tenth. Three carbon films read 0.8 to 1.5 at room temperature, and 0.4 to 0.9 at 100 K.", "at_300_k_w_per_m_k": 1.13, "along_x_y_and_z_at_300_k_w_per_m_k": [1.4, 1.13, 0.855], "by_temperature_w_per_m_k": {"100 K": 0.366, "150 K": 0.599, "200 K": 0.806, "250 K": 0.982, "300 K": 1.13, "400 K": 1.34, "500 K": 1.49, "600 K": 1.58}}, "run_times": ["r²SCAN+rVV10 relaxation, perturbation theory and Allen–Feldman sums in our DFT code (123 atoms): 521 s on 16 vCPUs (AMD EPYC)."]}